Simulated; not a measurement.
{"formula": "Cu2MnIn", "space_group": "Fm-3m", "property": "relaxed structure and ground state", "method": {"name": "revPBE+D3", "program": "dft", "in_general": "The crystal is relaxed with density functional theory in a plane-wave PAW code, using revPBE+D3, with spin. That is revPBE, a GGA functional, with the D3(BJ) correction for dispersion forces. DFT starts from a learned potential's guess (PET-MAD or PET-OMat) where that lies near the starting structure, and from the starting structure too where the guess goes far. A few collinear magnetic orders are tried wherever a moment survives, and the relaxation keeps the starting symmetry unless such an order lowers it. All this is at 0 K, for perfectly ordered crystals, without zero-point energy, spin–orbit coupling or a Hubbard U."}, "values": {"volume_Å3_per_atom": 14.05, "density_g_per_cm3": 8.77, "formation_energy_eV_per_atom": 0.105, "band_gap_eV": 0.0, "magnetic_order": "ferromagnetic", "net_spin_moment_μB_per_formula_unit": 3.67, "largest_atomic_spin_moment_μB": 3.54}, "structure": {"cell": {"a": 6.08}, "sites": [["Cu", "8c", 0.25, 0.25, 0.25], ["Mn", "4a", 0, 0, 0], ["In", "4b", 0.5, 0.5, 0.5]], "relaxed_in": "revPBE+D3", "starting_structure": "a measured one from the Crystallography Open Database", "before_relaxation": {"space_group": "Fm-3m", "cell": {"a": 6.187}, "sites": [["Cu", "8c", 0.25, 0.25, 0.25], ["Mn", "4a", 0, 0, 0], ["In", "4b", 0.5, 0.5, 0.5]]}}, "measured": ["Measured at an unlisted temperature: a = 6.187 Å (Physica Status Solidi, Sectio A: Applied Research 3, 959, 1970; COD 1524976). The relaxed volume is 5.1% smaller."], "notes_on_the_results": {"notes": ["Relaxed Cu₂MnIn: space group Fm-3m, 4 atoms in the primitive cell, 14.05 Å³ per atom, 8.77 g/cm³", "Neighbours: Cu has 4 In at 2.63 Å, 4 Mn at 2.63 Å and 6 Cu at 3.04 Å. Mn has 8 Cu at 2.63 Å and 6 In at 3.04 Å. In has 8 Cu at 2.63 Å and 6 Mn at 3.04 Å.", "Formation energy: 0.105 eV per atom, from fcc Cu (space group Fm-3m), antiferromagnetic γ-Mn (space group I4/mmm, not its usual form) and fcc In (space group Fm-3m, not its usual form).", "Magnetism: ferromagnetic, with a net moment of 3.67 μB per formula unit (μ₀M = 0.760 T). The moments within atomic spheres, whose radii are about 0.4 of each atom's shortest bond and so grow with it, are Cu 0.03, Mn 3.54, In −0.04 μB.", "This is the lowest state found from five collinear starts. On the structure relaxed from parallel spins, rougher runs with fewer k-points give the states these energies in meV per Mn, by the share of Mn–Mn pairs that are opposed: parallel, 0; 1/3 at 4.30 Å and 1/3 at 6.08 Å, +45; 2/3 at 4.30 Å and none at 6.08 Å, +90; half at 4.30 Å and all at 6.08 Å, +165. With each relaxed and with the full k-points, the best other state of short period lies 83 meV per Mn higher. An order that turns over less often, as with two layers up and two down, or unevenly, as with one spin in four, lies closer to parallel spins, at +45 meV per Mn in the rougher runs, but isn't counted as the best other state. The list leaves out further states, from +170 up.", "Band gap (revPBE+D3): none, so it is a metal. The density of states at the Fermi level, averaged over about 0.1 eV, is 0.33 per eV per atom. Its spin polarisation is 6%, in favour of the minority spin."]}, "run_times": {"this_calculation": ["revPBE+D3 single point, 7 runs (spin-polarised): from 4 s (4 atoms, 6×6×6 k-mesh) to 14 s (8 atoms, 768 k-points) on 4 vCPUs (AMD EPYC), summing to 62 s.", "revPBE+D3 relaxation, 3 runs (spin-polarised, 5 steps): from 7 s (4 atoms, 9×9×9 k-mesh) to 15 s (8 atoms, 360 k-points) on 4 vCPUs (AMD EPYC), summing to 37 s.", "revPBE+D3 single point with band energies (4 atoms, 16×16×16 k-mesh, bands at 132 k-points, spin-polarised): 9 s on 4 vCPUs (AMD EPYC).", "s-dftd3, D3 dispersion energies at several volumes (4 atoms): 1 s on 4 vCPUs (AMD EPYC).", "Together these used 7.3 vCPU-minutes."]}}